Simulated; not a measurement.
{"formula": "W2N3", "space_group": "P6_3/mmc", "property": "phonon spectrum", "method": {"name": "harmonic phonons by finite displacements in r²SCAN+rVV10", "program": "Our DFT code for the forces and phonopy 4.13 for the interpolation, with our own scripts for the force constants and sums", "known_error": "In our tests of r²SCAN, 11 of 136 crystals with a measured structure had an imaginary mode, and in 7 crystals whose lowest mode was at 20i to 73i cm⁻¹, VASP's lay within 9 cm⁻¹ of it."}, "notes": ["The electrons are smeared by 0.15 eV, which weakens any anomaly that comes from the Fermi surface.", "The zone's boundary is listed only where a wave doubles the cell.", "The k-points can move a metal's low modes far: in our tests a denser mesh raised one by half in one metal, and made a large imaginary one real in another.", "A negative frequency is an imaginary one.", "The values leave out spin–orbit coupling.", "The remaining notes are on the crystal's structure and ground state.", "A real form can lie above another if it is made at high pressure or temperature. DFT can also misrank two forms, as r²SCAN puts rutile above anatase, and hcp Co above bcc."], "caution": "Some of these results are doubtful; see the notes after them.", "structure": {"cell": {"a": 2.889, "c": 15.406}, "sites": [["W", "4f", "1/3", "2/3", 0.6553], ["N", "2c", "1/3", "2/3", 0.25], ["N", "4f", "1/3", "2/3", 0.0833]], "relaxed_in": "r²SCAN+rVV10", "starting_structure": "a calculated one from the Materials Project"}, "values": {"has_imaginary_modes": null, "highest_frequency_cm-1": 713, "optical_frequencies_at_gamma_cm-1": [-5, -5, 41, 90, 90, 91, 91, 184, 188, 369, 369, 387, 387, 444, 444, 451, 451, 510, 510, 513, 513, 577, 585, 669, 694, 696, 713], "frequencies_at_zone_boundary_cm-1": {"A": [-4, -4, -4, -4, 29, 29, 90, 90, 90, 90, 186, 186, 379, 379, 379, 379, 448, 448, 448, 448, 512, 512, 512, 512, 581, 581, 678, 678, 709, 709], "M": [112, 113, 160, 161, 170, 170, 183, 183, 254, 254, 270, 270, 419, 420, 466, 468, 495, 499, 507, 512, 527, 530, 586, 589, 596, 598, 625, 635, 685, 690], "L": [113, 113, 161, 161, 170, 170, 183, 183, 254, 254, 270, 270, 419, 419, 467, 467, 497, 497, 509, 509, 529, 529, 587, 587, 598, 598, 630, 630, 688, 688]}, "dispersion_cm-1": {"(ζ, 0, 0)": {"ζ = 0": [-5, -5, 0, 0, 0, 41, 90, 90, 91, 91, 184, 188, 369, 369, 387, 387, 444, 444, 451, 451, 510, 510, 513, 513, 577, 585, 669, 694, 696, 713], "ζ = 1/4": [49, 61, 121, 121, 149, 152, 153, 153, 184, 187, 187, 189, 389, 393, 399, 405, 471, 473, 485, 490, 502, 504, 547, 549, 558, 567, 647, 665, 689, 699], "ζ = 1/2": [112, 113, 160, 161, 170, 170, 183, 183, 254, 254, 270, 270, 419, 420, 466, 468, 495, 499, 507, 512, 527, 530, 586, 589, 596, 598, 625, 635, 685, 690]}, "(ζ, ζ, 0)": {"ζ = 0": [-5, -5, 0, 0, 0, 41, 90, 90, 91, 91, 184, 188, 369, 369, 387, 387, 444, 444, 451, 451, 510, 510, 513, 513, 577, 585, 669, 694, 696, 713], "ζ = 1/3*": [99, 99, 131, 131, 166, 166, 178, 180, 232, 232, 252, 252, 461, 461, 493, 495, 497, 497, 541, 546, 547, 548, 579, 579, 585, 585, 628, 628, 686, 686], "ζ = 1/2": [112, 113, 160, 161, 170, 170, 183, 183, 254, 254, 270, 270, 419, 420, 466, 468, 495, 499, 507, 512, 527, 530, 586, 589, 596, 598, 625, 635, 685, 690]}, "(0, 0, ζ)": {"ζ = 0": [-5, -5, 0, 0, 0, 41, 90, 90, 91, 91, 184, 188, 369, 369, 387, 387, 444, 444, 451, 451, 510, 510, 513, 513, 577, 585, 669, 694, 696, 713], "ζ = 1/4*": [-5, -5, -2, -2, 15, 37, 90, 90, 91, 91, 184, 187, 372, 372, 385, 385, 445, 445, 450, 450, 511, 511, 513, 513, 578, 584, 672, 687, 703, 712], "ζ = 1/2": [-4, -4, -4, -4, 29, 29, 90, 90, 90, 90, 186, 186, 379, 379, 379, 379, 448, 448, 448, 448, 512, 512, 512, 512, 581, 581, 678, 678, 709, 709]}}, "density_of_states": {"bin_width_cm-1": 40, "percent_of_modes": [1, 4, 7, 7, 12, 5, 4, 0, 0, 3, 6, 7, 12, 8, 10, 4, 3, 7], "percent_imaginary": "<0.1"}, "mean_frequency_cm-1": null, "zero_point_energy_meV_per_atom": null, "vibrational_entropy_J_per_K_mol_atoms": null, "isochoric_heat_capacity_J_per_K_mol_atoms": null}, "ground_state": {"method": "r²SCAN+rVV10", "program": "our DFT code", "energy_above_hull_meV_per_atom": 380, "magnetic_order": "none"}, "notes_on_the_results": {"notes": ["The force constants are from frozen waves at 8 distinct wavevectors, on a superlattice that is at least 11 Å across. The softest waves were calculated again with more k-points. One more wave was calculated, where the interpolation was imaginary.", "It isn't settled whether any mode is imaginary. The lowest calculated mode is 5i cm⁻¹ at Γ. That mode's stiffness is within the calculation's noise of zero. It has 90% of its kinetic energy on W, and moves the atoms mostly perpendicular to c.", "The sums over the modes don't count as values, since they need every mode to be real, which is in doubt. With every imaginary mode taken as a real one of the same size, the sums over the zone give a mean frequency of 386 cm⁻¹, a zero-point energy of 71.8 meV per atom, and at 298 K an entropy of 18.4 and a heat capacity of 18.3 J/(K·mol of atoms). The lowest gap in the spectrum runs from 270 to 365 cm⁻¹.", "The dispersion's lines are in the reciprocal axes of the conventional cell, and run from Γ up to the wave that doubles the primitive cell. A point with * is interpolated, which is least sure for the lowest branches, and can make a real mode imaginary. Here the interpolation may well make the lowest modes too soft.", "The remaining notes are on the crystal's structure and ground state.", "The crystal lies 380 meV per atom above another structure of this formula, one from the Materials Project in space group Cm."]}, "run_times": {"this_property": ["Our DFT code, r²SCAN+rVV10 single point, 2 runs (10 atoms): 10 s (675 k-points) and 15 s (1,024 k-points) on 4 vCPUs (AMD EPYC).", "Our DFT code, r²SCAN+rVV10 single point, 54 runs: from 10 s (10 atoms, 1,728 k-points) to 2.8 min (40 atoms, 256 k-points) on 16 vCPUs (AMD EPYC), summing to 76 min.", "phonopy, phonon spectrum and thermal properties from given force constants (10 atoms): 1 s on 4 vCPUs (AMD EPYC).", "phonopy, phonon density of states from given force constants (10 atoms): 2 s on 4 vCPUs (AMD EPYC).", "phonopy, phonon dispersion from given force constants (10 atoms): 2 s on 4 vCPUs (AMD EPYC).", "Together these used 20 vCPU-hours."]}}